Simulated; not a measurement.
{"formula": "La2Ir4ZnSb3", "space_group": "P-4m2", "property": "Bader charges", "method": {"name": "r²SCAN, with Bader's analysis of the density", "program": "our DFT code", "known_error": "In our tests on over 100 crystals, our DFT code's and VASP's mean charges of an element differed by 0.01 e in the median, and by about 0.3 e at most, in perchlorates, where our DFT code's match a calculation with all the electrons."}, "notes": ["Sites are numbered by element in the order of the structure's list, and are given only where an element's atoms differ by 0.05 e or more.", "A Bader charge is not an oxidation state: in a salt it's usually smaller, and in an alloy it also counts how the atoms share the space.", "Our own script averages the atoms' charges, and gives any maximum of the density on a bond between two like atoms of a non-metal or metalloid to those atoms.", "Electrons between the atoms, as in an electride, count as an atom's unless the density has a maximum there.", "The values leave out spin–orbit coupling."], "values": {"mean_charges_e": {"La": 1.62, "Ir": -1.13, "Zn": 0.35, "Sb": 0.31}, "charges_of_unlike_sites_e": {"Ir1": -0.86, "Ir2": -0.88, "Ir3": -1.39, "Sb1": 0.24, "Sb2": 0.34}, "mean_basin_volumes_Å3": {"La": 21.4, "Ir": 23.4, "Zn": 13.4, "Sb": 19.8}}, "structure": {"cell": {"a": 4.379, "c": 10.915}, "sites": [["La", "2g", 0, 0.5, 0.2599], ["Ir", "1a", 0, 0, 0], ["Ir", "1b", 0.5, 0.5, 0], ["Ir", "2g", 0, 0.5, 0.6293], ["Zn", "1c", 0.5, 0.5, 0.5], ["Sb", "1d", 0, 0, 0.5], ["Sb", "2g", 0, 0.5, 0.8639]], "relaxed_in": "r²SCAN", "starting_structure": "a calculated one from the Alexandria database"}, "ground_state": {"method": "r²SCAN", "program": "our DFT code", "energy_above_hull_meV_per_atom": 13, "magnetic_order": "none"}, "run_times": {"this_property": ["Our DFT code, r²SCAN single point with Bader charges (10 atoms, 432 k-points): 57 s on 4 vCPUs (AMD EPYC)."]}}